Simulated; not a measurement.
{"material": "amorphous SiO₂/largely crystalline HfO₂ with an oxide layer of 50% Nb and 50% Sn", "family": "dipole layers between amorphous silica and largely crystalline hafnia", "design": {"dopant": "Sn", "codopant": "Nb", "share": 50}, "added_cations_1e14_per_cm2": {"Nb": 3.63, "Sn": 3.63}, "method": "Learned potentials made this structure. NEP89 quenched the two films, and PET-MAD relaxed them, and then, with every mass set to 25 u, melted the middle of the stack at 5000 K, held it at 3200 K for 4.5 ps, cooled it to 1400 K in 9 ps and then to 100 K, and relaxed it. r²SCAN at 500 eV (PAW, Γ point, dipole correction) then relaxed it for up to 12 steps, towards 0.12 eV/Å. Atoms tagged 0 stayed where the potentials put them, and those tagged 2 moved as one body. The undoped stacks' and crystalline oxides' values were calculated beforehand in the DFT code, with the same PAW files. A threshold shift is the vacuum step of a blank, which is the same stack with a layer of HfO₂, less this stack's.", "check_against_measurements": "This method missed its check: for six elements, differences between mean shifts were 0.32 V off, where 0.25 was allowed and predicting no change gives 0.44. That supports a large change's direction, and not its size. The other quantities are unchecked. No measured shift was compared for Nb. No measured shift was compared for Sn.", "limits": "There is no silicon channel, gate metal or fixed charge, and the layer was put at the interface by hand. The potentials have no explicit long-range electrostatics. PET-MAD's energies favour large dipoles more than r²SCAN's do, so it probably exaggerates differences between layers. The slab's free faces can set its gap. The melt's height is fixed by an assumed volume for each oxide, which the added thickness mostly repeats.", "note": "This is one small glass. Its step scatters from glass to glass by 0.6 to 1.2 V, depending on the layer, so only the mean of many is a prediction. A state's shares are as the DFT code divides it among the atoms, and another division would give other shares.", "zero_of_the_shifts": "The blank only adds HfO₂ to HfO₂, which should shift nothing, yet its vacuum step lies 0.26 ± 0.05 V from that of the stack with no layer, for an unknown cause. So the zero of these shifts is unsure by about that much, and those from the blank were mostly more negative than the measured ones. This layer's mean shift is negative from the blank and positive from the stack with no layer, so the calculation doesn't show which way it moves a threshold.", "threshold_shift_of_all_cells_V": {"mean": -0.095, "standard_error": 0.073, "cells": 119, "mean_from_the_stack_with_no_layer": 0.182}, "r2SCAN": {"vacuum_step_hafnia_less_silica_eV": -0.191, "slab_gap_eV": 0.94, "highest_filled_state_shares": {"Si": 0.0, "O": 0.95, "Hf": 0.05, "Nb": 0.0, "Sn": 0.0}, "lowest_empty_state_shares": {"Si": 0.01, "O": 0.55, "Hf": 0.0, "Nb": 0.04, "Sn": 0.39}, "threshold_shift_V": -1.722, "largest_force_left_eV_per_angstrom": 1.996, "dopants": {"Nb": {"effective_coordination_number": 4.86, "oxygen_bond_angstrom": 1.943, "share_of_its_oxygens_on_Si": 0.11, "share_of_its_oxygens_on_Hf": 0.83}, "Sn": {"effective_coordination_number": 4.18, "oxygen_bond_angstrom": 1.978, "share_of_its_oxygens_on_Si": 0.4, "share_of_its_oxygens_on_Hf": 0.33}}, "Si_O_Si_bridges": 42, "oxygens_on_one_Si": 12, "O_O_bonds": 0}, "structure_from_the_learned_potentials": {"cell_angstrom": [10.5, 10.5, 30.0], "elements": "Si Si O O O O Si Si O Si Si Si O O Si O O O O O Si Si Si O Si Si O O Si Si O Si O O O O O Si Si O O O O O O O O O O O Si O Si O O O Si O O O Si O O O O O O O O Si Si O O O O O O O O Hf Hf O Hf Hf O O Hf O O Hf Hf O O O Hf O O O O O O O Hf O O Hf Hf Hf Hf O O Hf Hf O O O Hf Hf O O O O O O Hf O O Hf Hf O O O O Hf O O Hf O O O Hf O Hf O O O Nb O O O O Sn O O Sn O O Nb O O Sn O Nb O O O Nb O O Sn", "tags": "01010001011101111101010101100000111011110001101110110101101000011001101012222211222222211221121212121111111222211221222111212212121221111122111111111111111111111111111111", "positions_angstrom": [[0.085, 1.847, 6.531], [1.103, 8.228, 9.582], [5.733, 1.923, 9.193], [1.719, 3.476, 11.941], [9.48, 2.924, 5.899], [9.494, 8.159, 6.47], [8.336, 3.964, 6.526], [8.479, 10.108, 14.428], [6.788, 7.422, 6.241], [3.239, 3.837, 11.478], [5.845, 2.604, 12.782], [1.512, 10.461, 11.824], [6.843, 3.628, 5.952], [3.122, 7.54, 12.382], [4.098, 6.767, 11.381], [5.385, 1.058, 13.054], [5.492, 6.225, 12.027], [8.153, 0.017, 12.874], [8.656, 5.58, 6.422], [6.833, 8.352, 12.39], [0.212, 9.227, 6.822], [0.241, 2.776, 11.676], [4.4, 2.756, 8.798], [9.708, 2.931, 12.902], [8.275, 7.118, 6.902], [8.798, 7.457, 10.001], [1.554, 9.288, 10.7], [4.267, 8.167, 5.459], [3.259, 9.254, 6.209], [3.869, 7.798, 8.578], [1.657, 8.867, 6.098], [5.261, 3.991, 6.213], [5.666, 5.307, 15.192], [8.001, 6.438, 10.983], [3.312, 5.39, 11.041], [4.216, 2.88, 5.588], [3.91, 9.555, 14.138], [3.923, 0.504, 13.422], [6.998, 6.744, 12.229], [3.542, 3.076, 10.086], [1.594, 2.156, 5.981], [10.28, 0.24, 6.334], [2.362, 7.375, 9.006], [4.571, 7.663, 10.054], [10.225, 6.047, 17.159], [8.092, 7.309, 8.523], [8.333, 1.574, 9.569], [3.021, 0.563, 12.064], [0.542, 1.181, 11.403], [3.715, 9.208, 7.78], [6.868, 1.53, 10.242], [8.655, 8.949, 10.636], [5.203, 6.975, 6.138], [6.857, 3.043, 13.944], [8.313, 3.641, 8.107], [1.185, 7.414, 15.228], [7.575, 9.599, 11.676], [0.012, 2.103, 8.132], [10.406, 7.182, 9.961], [4.516, 6.73, 7.578], [3.172, 1.799, 6.258], [5.078, 5.465, 5.513], [3.427, 1.845, 7.869], [10.057, 3.392, 10.3], [6.62, 0.017, 10.753], [3.462, 0.288, 5.702], [4.916, 3.97, 7.825], [3.386, 1.521, 14.602], [6.727, 2.621, 11.421], [9.313, 2.744, 9.0], [7.254, 5.834, 15.105], [0.502, 9.185, 8.44], [3.024, 2.57, 20.864], [4.428, 4.393, 22.728], [1.951, 2.637, 24.486], [4.76, 6.142, 24.54], [10.01, 2.635, 24.54], [1.952, 6.14, 24.486], [9.664, 2.674, 16.924], [9.657, 9.501, 19.191], [3.317, 9.639, 23.013], [7.2, 9.641, 24.484], [5.905, 7.888, 24.114], [0.654, 4.385, 24.115], [4.428, 0.89, 22.729], [1.9, 7.89, 22.527], [0.653, 7.886, 24.114], [4.64, 10.461, 16.905], [4.865, 5.992, 17.359], [0.656, 0.886, 24.116], [8.568, 9.638, 23.012], [7.852, 7.06, 15.926], [8.354, 6.154, 20.879], [9.68, 0.887, 22.728], [8.812, 2.95, 14.698], [7.15, 7.886, 22.527], [0.51, 2.602, 20.559], [1.951, 9.638, 24.486], [0.568, 4.177, 18.639], [7.202, 6.141, 24.487], [6.91, 2.119, 16.473], [3.034, 9.73, 20.837], [7.101, 4.398, 20.408], [1.618, 2.342, 16.661], [2.418, 4.958, 16.184], [4.556, 9.804, 19.268], [1.737, 4.282, 20.401], [3.317, 6.142, 23.013], [5.903, 0.888, 24.115], [4.759, 9.638, 24.54], [7.198, 2.638, 24.485], [4.5, 2.633, 19.279], [0.066, 0.798, 16.706], [10.011, 6.136, 24.538], [1.9, 4.389, 22.53], [8.489, 0.704, 18.371], [8.567, 2.636, 23.014], [8.568, 6.137, 23.012], [4.757, 2.642, 24.541], [0.36, 0.832, 18.756], [8.619, 4.54, 18.91], [9.318, 8.751, 14.35], [9.678, 4.384, 22.729], [8.364, 2.784, 20.757], [3.318, 2.641, 23.012], [7.15, 0.888, 22.528], [0.582, 9.68, 20.654], [5.902, 4.39, 24.116], [9.508, 2.6, 19.115], [7.148, 4.39, 22.53], [8.442, 9.426, 20.798], [1.9, 0.891, 22.528], [9.679, 7.888, 22.726], [7.024, 8.028, 20.352], [0.482, 7.877, 18.938], [3.278, 4.377, 19.06], [6.783, 0.155, 17.352], [3.018, 6.179, 20.874], [4.429, 7.89, 22.726], [10.01, 9.636, 24.539], [1.718, 0.897, 20.391], [0.524, 6.002, 20.516], [1.819, 7.983, 20.412], [3.374, 8.001, 18.97], [7.831, 4.47, 15.817], [5.54, 9.214, 20.826], [9.697, 6.154, 19.124], [10.39, 4.249, 15.027], [7.611, 6.009, 13.529], [9.825, 9.374, 17.038], [1.098, 9.752, 13.209], [3.855, 6.389, 15.694], [4.345, 2.794, 16.954], [3.11, 0.965, 18.83], [2.309, 8.393, 13.971], [8.545, 7.648, 18.847], [5.699, 1.032, 18.963], [0.815, 4.198, 16.609], [4.43, 3.45, 12.549], [9.387, 0.935, 14.962], [4.216, 6.165, 19.186], [7.274, 10.061, 15.495], [3.227, 1.072, 16.421], [6.165, 3.91, 18.445], [5.562, 3.227, 20.764], [5.931, 6.212, 20.128], [6.004, 3.693, 16.624], [1.828, 10.348, 16.286], [6.323, 8.987, 18.459], [9.802, 7.673, 15.945]]}, "structure_after_r2SCAN": {"cell_angstrom": [10.5, 10.5, 30.0], "elements": "Si Si O O O O Si Si O Si Si Si O O Si O O O O O Si Si Si O Si Si O O Si Si O Si O O O O O Si Si O O O O O O O O O O O Si O Si O O O Si O O O Si O O O O O O O O Si Si O O O O O O O O Hf Hf O Hf Hf O O Hf O O Hf Hf O O O Hf O O O O O O O Hf O O Hf Hf Hf Hf O O Hf Hf O O O Hf Hf O O O O O O Hf O O Hf Hf O O O O Hf O O Hf O O O Hf O Hf O O O Nb O O O O Sn O O Sn O O Nb O O Sn O Nb O O O Nb O O Sn", "tags": "01010001011101111101010101100000111011110001101110110101101000011001101012222211222222211221121212121111111222211221222111212212121221111122111111111111111111111111111111", "positions_angstrom": [[0.085, 1.847, 6.531], [1.133, 8.252, 9.57], [5.733, 1.923, 9.193], [1.72, 3.6, 11.914], [9.48, 2.924, 5.899], [9.494, 8.159, 6.47], [8.336, 3.964, 6.526], [8.727, 10.126, 14.366], [6.788, 7.422, 6.241], [3.234, 3.94, 11.415], [5.866, 2.818, 12.712], [1.597, 10.581, 11.69], [6.843, 3.628, 5.952], [3.402, 7.37, 12.672], [4.193, 6.771, 11.368], [5.477, 1.271, 13.032], [5.616, 6.147, 11.861], [8.354, -0.078, 12.818], [8.656, 5.58, 6.422], [6.826, 8.388, 12.297], [0.212, 9.227, 6.822], [0.274, 2.859, 11.615], [4.4, 2.756, 8.798], [9.745, 2.95, 12.858], [8.275, 7.118, 6.902], [8.842, 7.492, 9.962], [1.67, 9.309, 10.681], [4.267, 8.167, 5.459], [3.259, 9.254, 6.209], [3.869, 7.798, 8.578], [1.657, 8.867, 6.098], [5.261, 3.991, 6.213], [5.55, 5.481, 15.125], [8.127, 6.46, 10.99], [3.332, 5.476, 10.924], [4.216, 2.88, 5.588], [4.094, 9.744, 14.004], [4.015, 0.706, 13.326], [7.058, 6.79, 12.153], [3.534, 3.076, 10.085], [1.594, 2.156, 5.981], [10.28, 0.24, 6.334], [2.362, 7.375, 9.006], [4.55, 7.763, 10.083], [10.377, 6.213, 16.997], [8.092, 7.309, 8.523], [8.35, 1.585, 9.598], [3.109, 0.667, 11.962], [0.62, 1.281, 11.282], [3.715, 9.208, 7.78], [6.879, 1.597, 10.245], [8.658, 8.992, 10.55], [5.203, 6.975, 6.138], [6.837, 3.297, 13.905], [8.313, 3.641, 8.107], [2.082, 7.515, 15.263], [7.623, 9.626, 11.624], [0.012, 2.103, 8.132], [10.445, 7.22, 9.986], [4.516, 6.73, 7.578], [3.172, 1.799, 6.258], [5.078, 5.465, 5.513], [3.427, 1.845, 7.869], [10.051, 3.459, 10.27], [6.644, 0.111, 10.829], [3.462, 0.288, 5.702], [4.916, 3.97, 7.825], [3.373, 1.668, 14.483], [6.758, 2.762, 11.365], [9.313, 2.744, 9.0], [7.162, 6.013, 15.067], [0.502, 9.185, 8.44], [3.202, 2.801, 20.676], [4.614, 4.613, 22.611], [2.137, 2.858, 24.368], [4.946, 6.363, 24.422], [10.196, 2.856, 24.423], [2.137, 6.36, 24.369], [9.744, 2.848, 16.8], [9.83, 9.698, 19.127], [3.503, 9.86, 22.895], [7.386, 9.862, 24.367], [6.091, 8.109, 23.997], [0.84, 4.605, 23.998], [4.614, 1.111, 22.611], [2.086, 8.111, 22.41], [0.839, 8.107, 23.997], [4.792, 10.623, 16.693], [4.825, 6.873, 17.2], [0.842, 1.106, 23.998], [8.754, 9.859, 22.895], [7.641, 7.241, 15.972], [8.537, 6.392, 20.735], [9.866, 1.108, 22.61], [8.851, 3.074, 14.65], [7.336, 8.107, 22.41], [0.67, 2.837, 20.446], [2.137, 9.858, 24.368], [0.711, 4.384, 18.494], [7.388, 6.362, 24.37], [7.132, 2.162, 16.202], [3.202, 10.004, 20.734], [7.261, 4.609, 20.311], [1.662, 2.44, 16.538], [2.526, 4.822, 15.959], [4.703, 10.022, 19.201], [1.938, 4.5, 20.282], [3.503, 6.362, 22.896], [6.089, 1.109, 23.998], [4.945, 9.859, 24.422], [7.384, 2.858, 24.367], [4.613, 2.862, 19.054], [0.163, 0.934, 16.62], [10.197, 6.357, 24.42], [2.086, 4.61, 22.412], [8.642, 0.829, 18.194], [8.753, 2.856, 22.896], [8.754, 6.357, 22.895], [4.943, 2.863, 24.423], [0.488, 1.033, 18.663], [8.753, 4.733, 18.798], [9.615, 8.735, 14.404], [9.864, 4.605, 22.611], [8.501, 2.986, 20.626], [3.503, 2.862, 22.895], [7.336, 1.109, 22.411], [0.757, 9.902, 20.556], [6.088, 4.611, 23.999], [9.669, 2.804, 19.039], [7.334, 4.611, 22.412], [8.59, 9.62, 20.666], [2.086, 1.112, 22.41], [9.864, 8.108, 22.608], [7.171, 8.252, 20.242], [0.611, 8.005, 18.917], [3.455, 4.655, 18.827], [6.93, 0.255, 17.224], [3.186, 6.374, 20.727], [4.615, 8.111, 22.609], [10.196, 9.857, 24.422], [1.872, 1.125, 20.284], [0.659, 6.126, 20.475], [1.993, 8.225, 20.345], [3.515, 8.276, 18.962], [7.82, 4.669, 15.723], [5.712, 9.451, 20.737], [9.84, 6.334, 19.134], [10.365, 4.431, 14.923], [7.624, 6.176, 13.536], [10.013, 9.493, 16.991], [1.134, 9.917, 13.107], [3.751, 6.308, 15.675], [4.429, 2.883, 16.744], [3.238, 1.164, 18.647], [2.459, 8.716, 13.838], [8.702, 7.833, 18.666], [5.836, 1.247, 18.755], [0.822, 4.263, 16.482], [4.424, 3.598, 12.504], [9.53, 1.021, 14.86], [4.369, 6.432, 19.033], [7.526, 10.028, 15.432], [3.307, 1.157, 16.315], [6.238, 4.135, 18.099], [5.706, 3.478, 20.513], [6.108, 6.42, 19.924], [6.108, 3.659, 16.347], [1.907, 10.43, 16.117], [6.435, 9.162, 18.368], [9.55, 7.798, 16.14]]}, "run_times": ["melt and quench of 2 cells with the learned potential PET-MAD, 64 runs (170 atoms): 2,131 to 8,545 s each on 4 vCPUs (AMD EPYC, Intel Xeon).", "r²SCAN relaxation, 128 runs (170 atoms): 104 to 881 s each on 16 vCPUs (AMD EPYC, Intel Xeon).", "HSE06 single point, 3 runs (170 atoms): 659 to 1,040 s each on 16 vCPUs (AMD EPYC, Intel Xeon)."]}